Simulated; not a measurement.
{"formula": "CrPd15Zn4", "space_group": "P4/mmm", "property": "electric field gradients and quadrupole couplings", "method": {"name": "r²SCAN", "program": "dft", "known_error": "In our tests on 74 crystals, none a known magnet or with a U, 83 quadrupole couplings lay typically 10% from the measured ones, but small ones can be far off, and in four salts with nearly degenerate d orbitals Fe's Mössbauer splittings were mostly 1.6 to 3 times too large."}, "notes": ["The gradients are those of the magnetic state, whose order, uneven filling of the orbitals or slight distortion can give a site a gradient or an asymmetry that the structure's symmetry forbids. An NQR line leaves out the hyperfine field of that order, which would split it.", "The remaining notes are on the crystal's structure and ground state.", "r²SCAN puts the magnetic metals Cr, Fe and Co too low in energy beside many of their compounds, so one that has been made can seem unstable, most of all where that element is among its competing phases.", "r²SCAN can give a metal moments that are too large, or that the real one lacks, and can choose the wrong order."], "caution": "Some of these results are doubtful; see the notes after them.", "structure": {"cell": {"a": 3.872, "c": 19.421}, "sites": [["Cr", "1a", 0, 0, 0], ["Pd", "1c", 0.5, 0.5, 0], ["Pd", "2e", 0, 0.5, 0.5], ["Pd", "2h", 0.5, 0.5, 0.2001], ["Pd", "2h", 0.5, 0.5, 0.4003], ["Pd", "4i", 0, 0.5, 0.1005], ["Pd", "4i", 0, 0.5, 0.3006], ["Zn", "2g", 0, 0, 0.2018], ["Zn", "2g", 0, 0, 0.4001]], "relaxed_in": "r²SCAN", "starting_structure": "a calculated one from the Alexandria database"}, "values": {"sites": null}, "ground_state": {"method": "r²SCAN", "program": "dft", "energy_above_hull_meV_per_atom": 35, "magnetic_order": "antiferromagnetic"}, "notes_on_the_results": {"notes": ["The gradients are for atoms at rest. Vzz is the tensor's principal value of largest size, in 10²¹ V/m², and η its asymmetry. C_Q is the size of eQVzz/h, for ⁶⁷Zn, which has spin 5/2 and Q = +122 mb (Stone, IAEA, INDC(NDS)-0833, 2021). A site's number counts its element's sites in the structure's order. None is given as a value, since a gradient at Zn didn't settle.", "At Zn1, Vzz = +0.103 along c and η = 0, so ⁶⁷Zn has C_Q = 0.302 MHz and its highest NQR line at 0.091 MHz. A coarser mesh of k-points changes it by 37%.", "The gradient at Zn2 didn't settle, since its Vzz of about −0.06 changes by 0.04 on a coarser mesh of k-points.", "Vzz at other sites: Cr +0.83, Pd1 −4.09, Pd2 −0.95, Pd3 −1.61, Pd4 −1.11, Pd5 −2.56, Pd6 −0.85. Vzz at Pd2 is unsure, since it changes much with the k-points.", "At another element's site that isn't called unsure, a coarser mesh of k-points may change the gradient by up to a quarter, or by 0.04 × 10²¹ V/m² where it is small."]}, "run_times": {"this_property": ["r²SCAN single point with electric field gradients, 2 runs (40 atoms, spin-polarised): 54 s (196 k-points) and 85 s (128 k-points) on 16 vCPUs."]}}